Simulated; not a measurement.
{"formula": "RhSbS3", "space_group": "Pnma", "property": "point defect", "of": {"defect": "N on S's site", "site": ["S", "4c", 0.2989, 0.25, 0.2109]}, "method": {"name": "HSE06 supercell at one k-point, with the atoms held where r²SCAN left them after a search in PBEsol, and corrected for its size", "program": "VASP 6.6.1, with our DFT code for the band gap and the permittivities, our DFT code for the step to the valence-band top, and pydefect 0.10.1 for the correction", "known_error": "Only two deep acceptors' levels were checked, which were 0.06 and 0.13 eV deeper than measured. Any check of this hybrid's levels against measurement, here or in the notes, used r²SCAN's step from the supercell's highest filled level to the valence-band top. None was repeated with the hybrid's own step, which is used here. That step is calculated in our DFT code, and is taken to be the same in VASP."}, "notes": ["This method has missed carriers that trap themselves on low-spin Co in its oxides, so it may miss one on Rh here, and a level near a band edge may in truth be deeper.", "Only the nearest neighbours are listed, so longer bonds may be left out."], "caution": "The crystal's structure or ground state is in some doubt; see the notes after the results.", "values": {"host_band_gap_eV": 1.24, "stable_charges": [0, -1], "transition_levels": [{"charges": "0/-1", "above_valence_band_eV": 0.07, "below_conduction_band_eV": 1.17}]}, "structure": {"cell": {"a": 8.754, "b": 3.666, "c": 12.498}, "sites": [["Rh", "4c", 0.1637, 0.25, 0.048], ["Sb", "4c", 0.0108, 0.25, 0.6697], ["S", "4c", 0.1745, 0.25, 0.4948], ["S", "4c", 0.2989, 0.25, 0.2109], ["S", "4c", 0.4952, 0.25, 0.6014]], "relaxed_in": "r²SCAN", "starting_structure": "a calculated one from the Alexandria database"}, "ground_state": {"method": "r²SCAN", "program": "our DFT code", "energy_above_hull_meV_per_atom": 12, "magnetic_order": "none"}, "notes_on_the_results": {"notes": ["Charges from +1 to −1 were calculated, in a supercell of 60 atoms whose images lie 9.5 Å apart. There, at one mean-value k-point, away from Γ, VASP relaxed ten defect structures with PBEsol, and then, with r²SCAN, the best at each charge that the defect held. A relaxation stops, often at its first step in the second functional, once it is predicted to gain under 4 meV more in the first or 8 meV in the second, and that gain is counted. One that runs out of steps may have up to 50 meV left. The size correction (after Kumagai and Oba) uses a static permittivity of 17 to 46 by axis. Of three sites it is on the one that is lowest at a charge of −1, by 0.91 and 1.03 eV in PBEsol. Its other charges were started only there, and on another site its levels may differ.", "VASP then ran HSE06 on three of the defect's structures and on the perfect cell, with the atoms held. Those are the states that were stable in r²SCAN or might become so, and the hybrid hasn't tested any other charge. The valence-band top is the perfect cell's highest level, moved by HSE06's own step from its k-point to the true top, and the gap of 1.2 eV is HSE06's by our DFT code. These values leave out spin–orbit coupling, which hardly changes the ground state's gap. The step from the perfect cell's highest filled level to the valence-band top is 0.38 eV, by two HSE06 runs in our DFT code on r²SCAN's structures: the perfect supercell at its one k-point, and the crystal's own cell on a k-mesh. Having only one k-point shifts that level, usually downwards through the exact exchange, and counting the step from it cancels that error.", "As the Fermi level rises through the gap, the defect's charge goes from 0 to −1. (0/−1) lies 0.07 eV above the valence-band top and 1.17 eV below the conduction-band bottom. No positive state was found to be stable in the gap (though the crossing (+1/0) lies only 0.19 eV inside the valence band).", "Counting from the valence-band top, the study from r²SCAN's energies, in the same gap, has (0/−1) at 0.30 eV.", "At a charge of −1, it has 2 Sb at 2.07 Å and 1 Rh at 2.14 Å, where S had 1 Rh at 2.35 Å and 2 Sb at 2.53 Å, and lies 0.4 Å off the site. At a charge of 0, with one unpaired electron and 40% of the atoms' spin on one N and one Rh, it has 2 Sb at 2.08 Å and 1 Rh at 2.09 Å, where S had 1 Rh at 2.35 Å and 2 Sb at 2.53 Å, and lies 0.4 Å off the site.", "The remaining notes are on the crystal's structure and ground state.", "Without spin–orbit coupling, a narrow gap in r²SCAN of a compound of Sb, Te, Hg or Tl can be too wide as well as too narrow."]}, "run_times": {"this_property": ["Our DFT code, r²SCAN single point (20 atoms, 30 k-points): 11 s on 4 vCPUs (Intel Xeon).", "Our DFT code, HSE06 single point with band energies (20 atoms, 48 k-points, bands at 6 k-points): 90 s on 32 vCPUs (AMD EPYC).", "Our DFT code, HSE06 single point (20 atoms, 48 k-points): 70 s on 32 vCPUs (AMD EPYC).", "Our DFT code, r²SCAN single point with band energies (20 atoms, 48 k-points, bands at 4 k-points): 37 s on 4 vCPUs (Intel Xeon).", "Our DFT code, r²SCAN DFPT Γ-point phonons, permittivity and Born charges with their ground state (20 atoms, 60 k-points, further k-points of its own for the field's response): 1.9 min on 16 vCPUs (AMD EPYC).", "pydefect, finite-size charge corrections, 12 runs: 2 to 3 s each on 4 vCPUs, summing to 25 s.", "Our DFT code, HSE06 single point of the perfect supercell for the step to the valence-band top (60 atoms, 1 k-point): 38 s on 16 vCPUs (Intel Xeon).", "Our DFT code, HSE06 single point with band edges for the step to the valence-band top (20 atoms, 42 k-points): 36 s on 16 vCPUs (Intel Xeon).", "Its runs, timed or not, include those on the perfect crystal, and the semilocal search for the defect's structures."]}}